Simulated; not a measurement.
{"property": "core-level binding energies and their shifts (XPS)", "surface": "bare W(110)", "species": "ZrCp(NMe2)3 ((cyclopentadienyl)tris(dimethylamido)zirconium), adsorbed whole. Its Zr is bonded to 1 W of the surface; 3 of its C are each bonded to 1 W of the surface; 2 of its N are each bonded to 1 W of the surface; 1 of its C is bonded to 2 W of the surface; 1 of its C is bonded to 3 W of the surface; 1 of its H is bonded to 1 W of the surface. Within the adsorbate 3 Zr–C bonds opened and 1 Zr–H bond formed.", "structure_from": "r²SCAN+rVV10 in our DFT code relaxed it, after a search with a learned potential. It's the lowest structure found in which the adsorbate stays whole, and its reactions, which may lead lower, weren't searched for. In that functional it lies at -4.01 eV from the clean slab and the free adsorbate.", "series": ["Core levels after adsorption of compounds of Zr on bare W(110), changing the ligands", "Core levels after adsorption of ZrCp(NMe2)3 on the close-packed faces of bare metals, changing the metal", "Core levels after adsorption of ZrCp(NMe2)3 on the metals, nitrides and oxides that meet in selective deposition, changing the surface"], "slab": "The slab was cut from the bulk crystal, with 4 atomic layers. The lowest 2 are held at the bulk's places. Here its cell has 64 W, Zr, 11 C, 23 H and 3 N in all, on 1.13 nm², which makes 0.88 of the added species per nm².", "definition": "A binding energy is the energy that takes one electron out of that atom's core shell, with the other electrons relaxed and the nuclei held, as in the main line of an X-ray photoelectron spectrum (XPS). It counts from the Fermi level. For a shift from a gas, the clean face's work function is added. A shift is this line less the other, so that a positive one is a higher binding energy. Its initial-state part is the change in the depth of the shell's Kohn–Sham level without a hole, and its final-state part is the rest, which is negative where the hole is better screened. Satellites, multiplets and vibrations are left out.", "method": "Plane-wave PAW DFT in VASP 6.6.1, in r²SCAN, RPBE and PBEsol, all on that one structure, with a cutoff of 450 eV, real-space projectors, Gaussian smearing of 0.15 eV, a Γ-centred 3×3 mesh, and the Coulomb kernel cut off across the vacuum. The PAW files are W_sv_GW, Zr_sv, C, H and N_GW. Each energy is the difference of two self-consistent total energies, with and without the hole (ΔSCF). The hole is spherical and has no spin, and the rest of the core is frozen. The runs have no spin. The electron goes to the Fermi level. Our own classical correction, for a charge and its mirror image with the calculated dipole, takes out the repulsion of the hole's periodic images. Charges are Bader's, from critic2, and count the hole's own. They're only a rough guide to a shift, since a hole makes its atom's basin swell, and the border between two atoms of one element moves easily. So a species' gain of Bader electrons overstates what the hole draws from the slab, most of all where its atom is bonded to the surface. A bond here is a distance within about 0.4 Å of the sum of two covalent radii.", "scale": "The calculation gives only differences, so each functional is made to match one measured line of each element, which no shift depends on: Zr 3d5/2 at 178.8 eV from the Fermi level in zirconium (as given by the X-Ray Data Booklet); N 1s at 405.52 eV in NH3 gas (as given by Jana and Herbert, 2023); C 1s at 290.84 eV in CH4 gas (as given by Wang and Chong, 2025); W 4f7/2 at 31.4 eV from the Fermi level in tungsten (as given by the X-Ray Data Booklet).", "known_errors": "Our lab check was on faces of metals, clean and with atoms or small molecules. r²SCAN missed 19 measured shifts of the substrate's own top atoms by 0.07 eV on average, or 20% of their mean size (RPBE by 0.06 eV and PBEsol by 0.06 eV), and by 0.1 at most, and had the right sign in 15 of the 15 of 0.2 eV or more. It missed 34 binding energies by 0.20 eV on average, or 0.05% (RPBE by 0.26 eV and PBEsol by 0.27 eV), and by 0.7 at most. In a change of those from one species or surface to another it missed by 0.29 eV, or 23% of the changes' mean size. That met our own marks. It had no case like this one, with such a species on this sort of substrate, so these values' errors may be larger. A transition metal's own line in a compound is less sure: r²SCAN missed 6 measured shifts of Ti, Cr, Fe and Co between gases by 0.45 eV on average, or 18% (HSE06 by 0.30 eV). The scale of Zr is set in a metallic crystal, and carries over to other materials less well. On such scales r²SCAN's binding energies of gases were off from measurements by -0.1 to +0.1 eV for Sn, -1.2 to -0.3 eV for Ti, -1.1 to -0.3 eV for Cr, +0.3 to +0.4 eV for Fe and +0.2 to +0.9 eV for Co (at most 0.3%), and no other element was tested. A distance between such a line and another element's has that error too, and shifts between like compounds should be surer. On the molecules by which we chose the PAW files, r²SCAN's shifts differed on average from those of all-electron PySCF, whose whole core relaxes, by 0.05 eV for Zr (2%; 4 molecules; 0.05 eV in the final-state part alone), 0.04 eV for N (1%; 8 molecules; 0.02 eV in the final-state part alone), 0.05 eV for C (1%; 10 molecules; 0.03 eV in the final-state part alone) and 0.07 eV for W (1%; 4 molecules; 0.03 eV in the final-state part alone). In tests on Al, Cu or Ru, a line moved by 0.02 eV on average and 0.07 at most with the holes twice as far apart, at the same coverage (6 holes, in PBEsol); by 0.01 eV on average and 0.02 at most with a finer k-mesh (6 holes, in PBEsol); by 0.04 eV on average and 0.14 at most with a cutoff of 600 eV and exact projectors (6 holes, in r²SCAN). At the top of a tall species the holes' distance moved one by 0.11 eV. No thicker slab of a metal was tested. No shift of a surface species from a free molecule was checked against measurements, and such a one also has the error of the face's vacuum level. The lines are for this coverage, and include the field of the species in the other cells. In three PBEsol tests outside metals, a quarter of the coverage moved a line by 0.14 to 0.37 eV, or 14 to 27% of the species' change to the vacuum level. A line also depends on its structure: bonds 0.02 Å shorter moved one molecule's Hf 4f by 0.22 eV.", "doubts_on_the_structure": ["It counts as whole, but has 3 Zr–C bonds stretched by over 18%, and so has gone part of the way to a reaction."], "not_calculated": "The lines of 2 further sorts of atom in or beside the species.", "substrate": {"about": "Its own lines are of a hole in a supercell of 64 atoms of the bulk crystal, at the slab's calculated lattice. The scales' crystals have lattices of their own, so even a pure metal's line can differ a little from the one that sets its scale.", "binding_energy_eV": {"W 4f7/2": {"r²SCAN": 31.39, "RPBE": 31.39, "PBEsol": 31.39}}, "clean_face's_work_function_eV": {"r²SCAN": 4.92, "RPBE": 4.68, "PBEsol": 4.92}, "work_function_with_the_species_in_r²SCAN_eV": 3.18}, "lines": [{"line": "Zr 3d5/2", "atom": "Zr1", "which_is": "Zr in ZrCp(NMe2)3, bonded to 3 N, H and 2 C, and to W of the surface", "atoms_like_it_with_itself": 1, "bond_lengths_ang": {"N": [2.13, 2.15, 2.22], "H": [2.21], "C": [2.27, 2.55], "surface W": [2.96]}, "height_over_the_clean_face's_outermost_heavy_atom_ang": 2.6, "binding_energy_eV": {"r²SCAN": 180.05, "RPBE": 179.92, "PBEsol": 179.84}, "shifts": [{"from": "free ZrCp(NMe2)3's Zr bonded to 3 N and 5 C", "eV": {"r²SCAN": -0.5, "RPBE": -0.65, "PBEsol": -0.43}, "initial-state_part_in_r²SCAN_eV": 2.0, "final-state_part_in_r²SCAN_eV": -2.5}], "in_r²SCAN": {"bader_charge_without_and_with_the_hole_e": [2.13, 1.81], "species'_gain_of_bader_electrons_with_the_hole": 1.09, "correction_for_the_hole's_images_already_included_eV": 0.0}}, {"line": "N 1s", "atom": "N2", "which_is": "N in ZrCp(NMe2)3, bonded to 2 C and Zr, and to W of the surface", "atoms_like_it_with_itself": 2, "bond_lengths_ang": {"C": [1.47, 1.47], "Zr": [2.22], "surface W": [2.23]}, "height_over_the_clean_face's_outermost_heavy_atom_ang": 2.3, "binding_energy_eV": {"r²SCAN": 398.68, "RPBE": 398.7, "PBEsol": 398.85}, "shifts": [{"from": "free ZrCp(NMe2)3's N bonded to 2 C and Zr (the mean of 3 such atoms, at 402.79 eV in r²SCAN, which lie from 402.59 to 402.92)", "eV": {"r²SCAN": 0.81, "RPBE": 0.65, "PBEsol": 0.78}, "initial-state_part_in_r²SCAN_eV": 2.86, "final-state_part_in_r²SCAN_eV": -2.05}], "in_r²SCAN": {"bader_charge_without_and_with_the_hole_e": [-1.29, -1.22], "species'_gain_of_bader_electrons_with_the_hole": 0.65, "correction_for_the_hole's_images_already_included_eV": -0.01}}, {"line": "C 1s", "atom": "C3", "which_is": "C in ZrCp(NMe2)3, bonded to H and 2 C, and to 3 W of the surface", "atoms_like_it_with_itself": 1, "bond_lengths_ang": {"H": [1.11], "C": [1.49, 1.52], "surface W": [2.39, 2.44, 2.6]}, "height_over_the_clean_face's_outermost_heavy_atom_ang": 1.8, "binding_energy_eV": {"r²SCAN": 284.67, "RPBE": 284.71, "PBEsol": 284.84}, "shifts": [{"from": "free ZrCp(NMe2)3's C bonded to H, 2 C and Zr", "eV": {"r²SCAN": -0.23, "RPBE": -0.33, "PBEsol": -0.13}, "initial-state_part_in_r²SCAN_eV": 2.44, "final-state_part_in_r²SCAN_eV": -2.67}], "in_r²SCAN": {"bader_charge_without_and_with_the_hole_e": [-0.4, -1.18], "species'_gain_of_bader_electrons_with_the_hole": 0.84, "correction_for_the_hole's_images_already_included_eV": 0.0}}, {"line": "C 1s", "atom": "C4", "which_is": "C in ZrCp(NMe2)3, bonded to H and 2 C, and to 2 W of the surface", "atoms_like_it_with_itself": 1, "bond_lengths_ang": {"H": [1.1], "C": [1.47, 1.5], "surface W": [2.29, 2.72]}, "height_over_the_clean_face's_outermost_heavy_atom_ang": 2.0, "binding_energy_eV": {"r²SCAN": 284.61, "RPBE": 284.64, "PBEsol": 284.77}, "shifts": [{"from": "free ZrCp(NMe2)3's C bonded to H, 2 C and Zr", "eV": {"r²SCAN": -0.31, "RPBE": -0.41, "PBEsol": -0.22}, "initial-state_part_in_r²SCAN_eV": 2.34, "final-state_part_in_r²SCAN_eV": -2.65}], "in_r²SCAN": {"bader_charge_without_and_with_the_hole_e": [-0.28, -1.2], "species'_gain_of_bader_electrons_with_the_hole": 0.83, "correction_for_the_hole's_images_already_included_eV": 0.0}}, {"line": "C 1s", "atom": "C5", "which_is": "C in ZrCp(NMe2)3, bonded to H and 2 C, and to W of the surface", "atoms_like_it_with_itself": 1, "bond_lengths_ang": {"H": [1.08], "C": [1.47, 1.49], "surface W": [2.13]}, "height_over_the_clean_face's_outermost_heavy_atom_ang": 2.1, "binding_energy_eV": {"r²SCAN": 283.92, "RPBE": 283.95, "PBEsol": 284.07}, "shifts": [{"from": "free ZrCp(NMe2)3's C bonded to H, 2 C and Zr", "eV": {"r²SCAN": -1.03, "RPBE": -1.14, "PBEsol": -0.95}, "initial-state_part_in_r²SCAN_eV": 1.62, "final-state_part_in_r²SCAN_eV": -2.65}], "in_r²SCAN": {"bader_charge_without_and_with_the_hole_e": [-0.26, -1.2], "species'_gain_of_bader_electrons_with_the_hole": 0.88, "correction_for_the_hole's_images_already_included_eV": 0.0}}, {"line": "C 1s", "atom": "C6", "which_is": "C in ZrCp(NMe2)3, bonded to H, 2 C and Zr, and to W of the surface", "atoms_like_it_with_itself": 2, "bond_lengths_ang": {"H": [1.1], "C": [1.52, 1.55], "Zr": [2.55], "surface W": [2.29]}, "height_over_the_clean_face's_outermost_heavy_atom_ang": 2.2, "binding_energy_eV": {"r²SCAN": 284.15, "RPBE": 284.2, "PBEsol": 284.35}, "shifts": [{"from": "free ZrCp(NMe2)3's C bonded to H, 2 C and Zr", "eV": {"r²SCAN": -0.76, "RPBE": -0.84, "PBEsol": -0.62}, "initial-state_part_in_r²SCAN_eV": 1.82, "final-state_part_in_r²SCAN_eV": -2.58}], "in_r²SCAN": {"bader_charge_without_and_with_the_hole_e": [-0.42, -1.16], "species'_gain_of_bader_electrons_with_the_hole": 0.85, "range_of_the_like_atoms'_initial-state_shifts_from_this_one_eV": [0.0, 0.12], "correction_for_the_hole's_images_already_included_eV": 0.0}}, {"line": "N 1s", "atom": "N7", "which_is": "N in ZrCp(NMe2)3, bonded to 2 C and Zr", "atoms_like_it_with_itself": 1, "bond_lengths_ang": {"C": [1.45, 1.45], "Zr": [2.13]}, "height_over_the_clean_face's_outermost_heavy_atom_ang": 4.7, "doubt": "With a hole in every cell the work function is under 2 eV, so the species probably draws too many electrons. In one such test, putting the holes twice as far apart cut those by 30%, and the line by 0.11 eV. The hole draws much of an electron from the slab, although it lies over 4 Å above the surface. That state may be weak in a spectrum, whose main line would then lie higher.", "binding_energy_eV": {"r²SCAN": 398.01, "RPBE": 397.99, "PBEsol": 398.18}, "shifts": [{"from": "free ZrCp(NMe2)3's N bonded to 2 C and Zr (the mean of 3 such atoms, at 402.79 eV in r²SCAN, which lie from 402.59 to 402.92)", "eV": {"r²SCAN": 0.13, "RPBE": -0.06, "PBEsol": 0.1}, "initial-state_part_in_r²SCAN_eV": 1.77, "final-state_part_in_r²SCAN_eV": -1.64}], "in_r²SCAN": {"bader_charge_without_and_with_the_hole_e": [-1.27, -1.19], "species'_gain_of_bader_electrons_with_the_hole": 0.81, "correction_for_the_hole's_images_already_included_eV": -0.14}}, {"line": "C 1s", "atom": "C8", "which_is": "C in ZrCp(NMe2)3, bonded to 3 H and N", "atoms_like_it_with_itself": 6, "bond_lengths_ang": {"H": [1.09, 1.1, 1.1], "N": [1.47]}, "height_over_the_clean_face's_outermost_heavy_atom_ang": 3.0, "binding_energy_eV": {"r²SCAN": 285.57, "RPBE": 285.52, "PBEsol": 285.49}, "shifts": [{"from": "free ZrCp(NMe2)3's C bonded to 3 H and N", "eV": {"r²SCAN": -0.32, "RPBE": -0.53, "PBEsol": -0.4}, "initial-state_part_in_r²SCAN_eV": 1.95, "final-state_part_in_r²SCAN_eV": -2.27}], "in_r²SCAN": {"bader_charge_without_and_with_the_hole_e": [0.27, -0.81], "species'_gain_of_bader_electrons_with_the_hole": 0.63, "range_of_the_like_atoms'_initial-state_shifts_from_this_one_eV": [-0.24, 0.22], "correction_for_the_hole's_images_already_included_eV": -0.01}}, {"line": "W 4f7/2", "atom": "W9", "which_is": "surface W bonded to 10 W, and to 3 C of the species", "atoms_like_it_with_itself": 1, "bond_lengths_ang": {"W": "2.67 to 3.21", "species C": [2.13, 2.29, 2.44]}, "height_over_the_clean_face's_outermost_heavy_atom_ang": 0.0, "binding_energy_eV": {"r²SCAN": 31.07, "RPBE": 31.09, "PBEsol": 31.09}, "shifts": [{"from": "the substrate's own line", "eV": {"r²SCAN": -0.32, "RPBE": -0.3, "PBEsol": -0.3}, "initial-state_part_in_r²SCAN_eV": -0.28, "final-state_part_in_r²SCAN_eV": -0.04}], "in_r²SCAN": {"bader_charge_without_and_with_the_hole_e": [0.37, -0.22], "correction_for_the_hole's_images_already_included_eV": 0.0}}, {"line": "W 4f7/2", "atom": "W10", "which_is": "surface W bonded to H and 10 W", "atoms_like_it_with_itself": 1, "bond_lengths_ang": {"H": [2.22], "W": "2.68 to 3.20"}, "height_over_the_clean_face's_outermost_heavy_atom_ang": 0.0, "binding_energy_eV": {"r²SCAN": 31.14, "RPBE": 31.15, "PBEsol": 31.16}, "shifts": [{"from": "the substrate's own line", "eV": {"r²SCAN": -0.25, "RPBE": -0.24, "PBEsol": -0.23}, "initial-state_part_in_r²SCAN_eV": -0.1, "final-state_part_in_r²SCAN_eV": -0.15}], "in_r²SCAN": {"bader_charge_without_and_with_the_hole_e": [0.03, -0.55], "correction_for_the_hole's_images_already_included_eV": 0.0}}, {"line": "W 4f7/2", "atom": "W11", "which_is": "surface W bonded to 10 W, and to 2 C of the species", "atoms_like_it_with_itself": 1, "bond_lengths_ang": {"W": "2.76 to 3.22", "species C": [2.29, 2.6]}, "height_over_the_clean_face's_outermost_heavy_atom_ang": 0.1, "binding_energy_eV": {"r²SCAN": 31.33, "RPBE": 31.33, "PBEsol": 31.33}, "shifts": [{"from": "the substrate's own line", "eV": {"r²SCAN": -0.06, "RPBE": -0.06, "PBEsol": -0.06}, "initial-state_part_in_r²SCAN_eV": 0.1, "final-state_part_in_r²SCAN_eV": -0.16}], "in_r²SCAN": {"bader_charge_without_and_with_the_hole_e": [0.28, -0.31], "correction_for_the_hole's_images_already_included_eV": 0.0}}, {"line": "W 4f7/2", "atom": "W12", "which_is": "surface W bonded to 10 W, and to N and Zr of the species", "atoms_like_it_with_itself": 1, "bond_lengths_ang": {"W": "2.71 to 3.29", "species N": [2.37], "species Zr": [2.96]}, "height_over_the_clean_face's_outermost_heavy_atom_ang": 0.1, "binding_energy_eV": {"r²SCAN": 31.15, "RPBE": 31.17, "PBEsol": 31.18}, "shifts": [{"from": "the substrate's own line", "eV": {"r²SCAN": -0.24, "RPBE": -0.22, "PBEsol": -0.22}, "initial-state_part_in_r²SCAN_eV": -0.12, "final-state_part_in_r²SCAN_eV": -0.12}], "in_r²SCAN": {"bader_charge_without_and_with_the_hole_e": [0.05, -0.55], "correction_for_the_hole's_images_already_included_eV": 0.0}}], "agreement_of_the_functionals": {"shifts_whose_sign_they_agree_on": 10, "shifts_whose_sign_they_disagree_on": 0, "other_shifts_within_0.1_eV_of_zero_in_one_or_more": 2, "their_mean_span": "0.14 eV, or 34% of the shifts' mean size"}, "clean_face's_top_atoms'_binding_energies_in_r²SCAN_eV": ["W bonded to 10 W, 0.0 Å deep: 31.16", "W bonded to 14 W, 2.2 Å deep: 31.40"], "structure": {"about": "In Å, with z along the outward normal. The atoms with lines are numbered, and the rest of the species and the slab's nearest atoms follow.", "cell_ang": [[10.951, 0.0, 0.0], [-3.65, 10.325, 0.0], [0.0, 0.0, 23.0]], "atoms": ["Zr1 0.00 0.00 0.00", "N2 1.63 -1.49 -0.26", "C3 -3.94 0.35 -0.76", "C4 -3.20 -1.86 -0.64", "C5 -4.41 -1.04 -0.51", "C6 -2.48 0.47 -0.37", "N7 0.00 -0.05 2.13", "C8 2.91 -1.15 0.37", "W9 -4.16 -1.22 -2.62", "W10 -0.46 4.00 -2.60", "W11 -2.25 1.35 -2.47", "W12 0.53 1.46 -2.52", "C -2.01 -1.01 -0.31", "H -2.35 1.04 0.57", "H -1.63 -1.33 0.67", "H -3.20 -2.89 -0.25", "H -5.25 -1.27 0.13", "H -4.62 1.15 -0.39", "C 1.89 2.40 0.27", "N 0.55 2.07 -0.22", "C -0.32 3.18 0.14", "H 2.63 1.64 -0.01", "H 2.25 3.36 -0.15", "H 1.90 2.50 1.37", "H -0.04 4.11 -0.43", "H -0.18 3.49 1.18", "H -1.37 2.95 -0.04", "C 1.27 -2.80 0.29", "H 2.80 -1.03 1.46", "H 3.63 -1.96 0.18", "H 3.33 -0.23 -0.06", "H 1.94 -3.59 -0.11", "H 1.39 -2.82 1.38", "H 0.24 -3.08 0.02", "C 0.18 1.05 3.05", "C -0.31 -1.24 2.90", "H 1.04 0.89 3.72", "H -0.70 1.18 3.69", "H 0.35 1.99 2.52", "H 0.51 -1.51 3.59", "H -1.21 -1.09 3.52", "H -0.50 -2.11 2.27", "W 1.39 -1.19 -2.46", "W -5.02 1.43 -2.60", "W -1.31 -1.27 -2.49", "W -3.18 -3.77 -2.58", "W -1.37 6.53 -2.64", "W 2.33 4.01 -2.66", "W -5.02 -2.49 -4.81", "W -6.82 -1.18 -2.64", "W -1.34 2.68 -4.77", "W 0.47 5.28 -4.78", "W 1.38 2.69 -4.78", "W -3.18 3.94 -2.62", "W 3.26 1.42 -2.65", "W -3.16 0.11 -4.78", "W -0.44 0.10 -4.73", "W -0.44 -3.80 -2.64", "W -5.91 0.11 -4.78", "W -2.26 5.26 -4.78", "W -2.29 -2.48 -4.77", "W -5.94 -3.78 -2.65", "W 2.28 0.12 -4.77", "W -4.07 2.68 -4.76"]}, "run_times": ["the ground state of a slab in VASP, in PBEsol and then RPBE and then r²SCAN (102 atoms): 6,153 s on 16 vCPUs (Intel Xeon).", "a core hole of a slab in VASP, in PBEsol and then RPBE and then r²SCAN, 12 runs (102 atoms): 4,400 to 8,828 s each on 16 vCPUs (AMD EPYC, Intel Xeon)."]}